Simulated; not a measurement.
{"material": "amorphous Be₂Nb₂O₇ on 4H-SiC", "family": "amorphous insulators on GaN and silicon carbide", "design": {"channel": "4H-SiC", "host": "Nb", "guest": "Be", "share": 0.5, "nitrogen": 0}, "what": "one cell of amorphous Be₂Nb₂O₇", "formula": "Be20Nb20O70", "method": "Quenched from the melt with the learned potential PET-MAD, which also gave the vibrations, and relaxed with its cell in r²SCAN (our DFT code). The gap with vibrations is from one snapshot, so its difference from the gap at rest is noisy. A gap is at Γ. It passes over one filled level for every 20 anions, and up to as many empty ones that are spread over fewer than ten atoms. The number of empty levels that are passed over is 0 in r²SCAN, 0 in HSE06, and in dielectric-dependent PBE0 0 at rest and 1 in the snapshot. So those four gaps may not all end on the same level. With no empty level passed over in each, and the same filled ones, the gaps would be 3.79, 4.89, 6.05 and 5.62 eV. Our DFT code is version 0.2.0, and VASP is version 6.6.1, in our patched build r10. PET-MAD gives forces in two ways, as the gradient of its energy and by a quicker direct prediction, which needn't agree with it. This cell was quenched with the gradient, and the glasses in the method's own check against measurements with the direct forces. The optical permittivity is from r²SCAN in VASP.", "check_against_measurements": {"summary": "Barriers for holes were compared with 18 photoemission values from three groups, mostly of simple oxides on GaN. A change of insulator within one group's values was 0.63 eV off, against 1.03 eV for predicting no change, but among the metal oxides alone it was hardly better than predicting no change. Barriers for electrons failed the same check (1.6 eV off, no better than no change), and oxynitrides, the interface's own dipole and the other properties are unchecked.", "properties": {"barrier for holes": {"bar": "missed, with an error in a change of 0.63 eV, where 0.5 was allowed and predicting no change gives 1.03", "least_change_taken_as_resolved": "0.65 eV"}}, "failed": {"barrier for electrons": "an error in a change of 1.63 eV, against a bar of 0.50 and 1.60 for predicting no change"}}, "known_limit": "Against 12 measured cases on GaN and SiC, ten of this method's conduction edges were within about 0.8 eV, as often high as low. MgO's was about 3 eV too low, and that of an oxide of Al and Ti 1.5 eV too high. So a change in the barrier for electrons between insulators was no better than predicting none.", "caveats": ["By our own rule, a cell is partly crystallised if its cations' strongest Bragg peak is over half a perfect crystal's. Glassy ones have 0.15 to 0.4 of it, and some lie between.", "The hybrid's gaps of these glasses can miss those of real films by about 2 eV either way. Silica's is 9.9 eV against a measured 8.9 (Afanas'ev and Stesmans, 2000), and MgO's barriers on GaN are 2.3 eV for holes and 0.1 for electrons, against a measured 1.2 and 2.8 (Supardan and colleagues, 2019)."], "quench_ps": 15.0, "partly_crystallised": false, "density_g_cm3": 3.402, "optical_permittivity_zz": 3.436, "gap_ev": {"r2scan": 3.791, "hse06": 4.888, "dielectric_dependent_pbe0": 6.05, "dielectric_dependent_pbe0_with_vibrations": 5.863}, "cations": {"Be": {"anions_around": 3.35, "median_bond_angstrom": 1.573}, "Nb": {"anions_around": 5.05, "median_bond_angstrom": 1.918}}, "largest_force_left_ev_angstrom": 0.036, "structure_from_learned_potential": {"lattice_angstrom": [[11.552, 0.0, 0.0], [0.0, 11.552, 0.0], [0.0, 0.0, 11.552]], "sites_fractional": [["Be", 0.289, 0.9062, 0.0179], ["O", 0.7041, 0.0447, 0.7425], ["O", 0.5267, 0.3926, 0.23], ["Be", 0.1237, 0.5166, 0.9389], ["O", 0.4091, 0.1606, 0.3413], ["O", 0.2182, 0.5737, 0.8685], ["O", 0.1243, 0.5414, 0.6213], ["Nb", 0.4615, 0.1608, 0.5031], ["O", 0.2769, 0.7433, 0.6791], ["O", 0.1295, 0.5372, 0.0747], ["O", 0.9004, 0.0701, 0.8772], ["O", 0.1657, 0.4476, 0.2879], ["O", 0.8021, 0.2028, 0.5988], ["O", 0.5366, 0.7912, 0.8866], ["Nb", 0.7916, 0.0609, 0.236], ["Be", 0.9369, 0.8244, 0.2899], ["Nb", 0.3554, 0.7396, 0.4022], ["O", 0.8406, 0.7361, 0.3526], ["Be", 0.1158, 0.8826, 0.4667], ["Nb", 0.8837, 0.7947, 0.5155], ["O", 0.6178, 0.2652, 0.9372], ["Be", 0.5042, 0.8901, 0.9654], ["Be", 0.1677, 0.4275, 0.1547], ["O", 0.0331, 0.1439, 0.6221], ["Nb", 0.9255, 0.1607, 0.0176], ["O", 0.3614, 0.9569, 0.7608], ["O", 0.6152, 0.8331, 0.348], ["O", 0.2974, 0.5938, 0.4468], ["O", 0.035, 0.2549, 0.9039], ["Nb", 0.0991, 0.2392, 0.7589], ["Nb", 0.2263, 0.1481, 0.0914], ["O", 0.3962, 0.1721, 0.8489], ["O", 0.1812, 0.0895, 0.7631], ["O", 0.416, 0.2655, 0.6074], ["Be", 0.303, 0.0658, 0.8323], ["Be", 0.8344, 0.7473, 0.9642], ["O", 0.2427, 0.0675, 0.2251], ["Nb", 0.6757, 0.6883, 0.3657], ["O", 0.5649, 0.6024, 0.4739], ["O", 0.9782, 0.3361, 0.6796], ["O", 0.1922, 0.8179, 0.0406], ["Nb", 0.7523, 0.9989, 0.8868], ["Be", 0.558, 0.9445, 0.2994], ["O", 0.7114, 0.2454, 0.2116], ["O", 0.7909, 0.8468, 0.8877], ["Be", 0.7357, 0.2921, 0.6753], ["Be", 0.7894, 0.347, 0.1457], ["Nb", 0.2513, 0.587, 0.7138], ["Nb", 0.6037, 0.6481, 0.8844], ["O", 0.6198, 0.0493, 0.2474], ["Be", 0.7367, 0.3313, 0.9177], ["O", 0.1507, 0.9342, 0.5882], ["O", 0.7908, 0.06, 0.4083], ["Nb", 0.5549, 0.2409, 0.2585], ["Nb", 0.8943, 0.4248, 0.3805], ["Be", 0.114, 0.045, 0.6518], ["O", 0.0071, 0.5288, 0.45], ["Nb", 0.8913, 0.439, 0.7861], ["O", 0.0798, 0.101, 0.056], ["O", 0.7126, 0.4559, 0.1148], ["O", 0.9356, 0.2925, 0.4531], ["O", 0.2071, 0.3081, 0.1047], ["O", 0.5768, 0.0067, 0.9492], ["O", 0.5845, 0.2474, 0.4192], ["O", 0.3876, 0.7239, 0.2474], ["O", 0.3508, 0.0377, 0.5296], ["O", 0.4321, 0.8173, 0.5263], ["O", 0.7597, 0.5037, 0.4254], ["O", 0.5121, 0.551, 0.9508], ["O", 0.4246, 0.9348, 0.2848], ["O", 0.7787, 0.064, 0.0491], ["O", 0.7908, 0.2981, 0.7948], ["Nb", 0.7431, 0.057, 0.5652], ["O", 0.2847, 0.0357, 0.9724], ["O", 0.9874, 0.7145, 0.5971], ["Nb", 0.0877, 0.7068, 0.0857], ["Nb", 0.3201, 0.9006, 0.6219], ["O", 0.0334, 0.7489, 0.2241], ["O", 0.9168, 0.1545, 0.1879], ["O", 0.8952, 0.3989, 0.2274], ["O", 0.4122, 0.8741, 0.0597], ["O", 0.623, 0.6102, 0.723], ["O", 0.7467, 0.7036, 0.5404], ["O", 0.2228, 0.3319, 0.7389], ["O", 0.5832, 0.0514, 0.5456], ["O", 0.8351, 0.2975, 0.0194], ["O", 0.7359, 0.6626, 0.9954], ["O", 0.2233, 0.8235, 0.4132], ["Be", 0.3177, 0.3582, 0.6366], ["Be", 0.9424, 0.2385, 0.5788], ["O", 0.8595, 0.9199, 0.2249], ["O", 0.9949, 0.8732, 0.4129], ["O", 0.9607, 0.7223, 0.9933], ["O", 0.0093, 0.4908, 0.8752], ["Be", 0.6104, 0.4899, 0.1894], ["O", 0.8363, 0.9247, 0.6006], ["Be", 0.3561, 0.0488, 0.2906], ["Be", 0.7506, 0.5301, 0.0172], ["Nb", 0.1777, 0.4818, 0.4421], ["Be", 0.9931, 0.5778, 0.589], ["O", 0.4428, 0.1854, 0.1104], ["O", 0.2373, 0.3582, 0.5115], ["O", 0.7618, 0.4741, 0.8957], ["O", 0.3633, 0.4893, 0.6661], ["Be", 0.4085, 0.8406, 0.1868], ["O", 0.8678, 0.535, 0.6569], ["O", 0.6665, 0.3916, 0.6221], ["Nb", 0.505, 0.1601, 0.9609], ["Nb", 0.6728, 0.5458, 0.5834], ["O", 0.6231, 0.6138, 0.2394]]}, "structure_after_r2scan": {"lattice_angstrom": [[11.584, -0.049, -0.008], [-0.049, 11.627, 0.05], [-0.008, 0.05, 11.447]], "sites_fractional": [["Be", 0.2879, 0.9123, 0.0165], ["O", 0.7074, 0.0504, 0.7455], ["O", 0.5233, 0.3884, 0.2245], ["Be", 0.1263, 0.5173, 0.9403], ["O", 0.4114, 0.1556, 0.3403], ["O", 0.2181, 0.5813, 0.8713], ["O", 0.1236, 0.544, 0.6245], ["Nb", 0.4614, 0.1644, 0.5058], ["O", 0.2725, 0.7489, 0.6785], ["O", 0.1301, 0.5387, 0.0761], ["O", 0.905, 0.0628, 0.8818], ["O", 0.1665, 0.4519, 0.2893], ["O", 0.8041, 0.2012, 0.5976], ["O", 0.541, 0.7927, 0.8899], ["Nb", 0.7856, 0.0572, 0.2359], ["Be", 0.9295, 0.8223, 0.2857], ["Nb", 0.349, 0.7538, 0.3937], ["O", 0.8365, 0.7343, 0.3523], ["Be", 0.1105, 0.8878, 0.4622], ["Nb", 0.8819, 0.7939, 0.5148], ["O", 0.6191, 0.2649, 0.9339], ["Be", 0.5039, 0.8933, 0.9622], ["Be", 0.1684, 0.4296, 0.1557], ["O", 0.0322, 0.1433, 0.6203], ["Nb", 0.9258, 0.1596, 0.0194], ["O", 0.3619, 0.9563, 0.7634], ["O", 0.6068, 0.8241, 0.3493], ["O", 0.2923, 0.6091, 0.4481], ["O", 0.0358, 0.2499, 0.9035], ["Nb", 0.1006, 0.2379, 0.7569], ["Nb", 0.2272, 0.1512, 0.0928], ["O", 0.3985, 0.1708, 0.8441], ["O", 0.1829, 0.0895, 0.7585], ["O", 0.4172, 0.2706, 0.6081], ["Be", 0.303, 0.0667, 0.83], ["Be", 0.8426, 0.7447, 0.9594], ["O", 0.2453, 0.0649, 0.2241], ["Nb", 0.6723, 0.6818, 0.3685], ["O", 0.5702, 0.5934, 0.48], ["O", 0.9812, 0.3349, 0.6773], ["O", 0.1947, 0.8211, 0.0421], ["Nb", 0.7545, 0.9969, 0.8893], ["Be", 0.554, 0.9381, 0.303], ["O", 0.708, 0.2405, 0.2099], ["O", 0.7905, 0.8449, 0.8893], ["Be", 0.7406, 0.2853, 0.6802], ["Be", 0.7882, 0.3439, 0.1471], ["Nb", 0.2507, 0.5931, 0.7147], ["Nb", 0.6112, 0.6529, 0.8894], ["O", 0.6139, 0.0433, 0.2483], ["Be", 0.7405, 0.3274, 0.9183], ["O", 0.1467, 0.9366, 0.5846], ["O", 0.7856, 0.0603, 0.4078], ["Nb", 0.5517, 0.2386, 0.256], ["Nb", 0.8979, 0.4263, 0.3797], ["Be", 0.1127, 0.0457, 0.6493], ["O", 0.0093, 0.5322, 0.4497], ["Nb", 0.8955, 0.4345, 0.787], ["O", 0.0794, 0.1045, 0.0626], ["O", 0.7124, 0.4515, 0.1146], ["O", 0.9383, 0.2944, 0.4521], ["O", 0.2069, 0.31, 0.1076], ["O", 0.577, 0.008, 0.9463], ["O", 0.5815, 0.2503, 0.4188], ["O", 0.3797, 0.7237, 0.2385], ["O", 0.3471, 0.0439, 0.5304], ["O", 0.4249, 0.8246, 0.524], ["O", 0.7644, 0.5009, 0.4288], ["O", 0.5242, 0.5573, 0.9645], ["O", 0.4194, 0.9277, 0.2898], ["O", 0.7733, 0.0673, 0.0477], ["O", 0.7994, 0.2906, 0.7987], ["Nb", 0.7415, 0.0564, 0.5674], ["O", 0.2803, 0.04, 0.9708], ["O", 0.9867, 0.7155, 0.5966], ["Nb", 0.0898, 0.7084, 0.0814], ["Nb", 0.3157, 0.9055, 0.6223], ["O", 0.0244, 0.7495, 0.2158], ["O", 0.9136, 0.1495, 0.1901], ["O", 0.8949, 0.3967, 0.2262], ["O", 0.4118, 0.8822, 0.0572], ["O", 0.6275, 0.6065, 0.7289], ["O", 0.7476, 0.6999, 0.5422], ["O", 0.2247, 0.3303, 0.7407], ["O", 0.5815, 0.055, 0.5503], ["O", 0.8366, 0.2949, 0.0218], ["O", 0.7478, 0.6579, 0.9959], ["O", 0.2166, 0.8339, 0.4028], ["Be", 0.3196, 0.3632, 0.6387], ["Be", 0.943, 0.2378, 0.5776], ["O", 0.8497, 0.9164, 0.2224], ["O", 0.9899, 0.8738, 0.4083], ["O", 0.9708, 0.7212, 0.9782], ["O", 0.0155, 0.4842, 0.8742], ["Be", 0.6077, 0.4862, 0.1847], ["O", 0.831, 0.9225, 0.5993], ["Be", 0.3545, 0.0445, 0.295], ["Be", 0.755, 0.5255, 0.017], ["Nb", 0.1799, 0.4892, 0.4433], ["Be", 0.994, 0.5798, 0.5892], ["O", 0.4413, 0.1836, 0.1069], ["O", 0.24, 0.3667, 0.5131], ["O", 0.7676, 0.4686, 0.896], ["O", 0.3618, 0.4944, 0.6704], ["Be", 0.4045, 0.841, 0.1825], ["O", 0.8704, 0.5335, 0.6578], ["O", 0.6733, 0.3875, 0.6319], ["Nb", 0.5064, 0.1596, 0.9573], ["Nb", 0.6795, 0.5406, 0.5904], ["O", 0.6225, 0.6066, 0.2412]]}, "run_times": ["r²SCAN and HSE06 on the channel's crystal in our DFT code (8 atoms): 8 s on 16 vCPUs (Intel Xeon).", "melt and quench of the insulator on the channel with PET-MAD, 10 runs (290 atoms): 595 to 2,209 s each on 16 vCPUs (AMD EPYC, Intel Xeon).", "r²SCAN relaxation of the stack in our DFT code, 10 runs (386 atoms): 203 to 293 s each on 16 vCPUs (Intel Xeon).", "melt, quench and vibrations of the glass with PET-MAD, on its energy's gradient, 6 runs (110 atoms): 6,662 to 7,071 s each on 4 vCPUs (AMD EPYC).", "r²SCAN relaxation of the glass in our DFT code, 6 runs (110 atoms): 147 to 1,696 s each on 16 vCPUs (AMD EPYC, Intel Xeon).", "levels of the glass in our DFT code, once with HSE06 and twice with dielectric-dependent PBE0, 6 runs (110 atoms): 192 to 618 s each on 16 vCPUs (AMD EPYC)."]}